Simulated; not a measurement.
{"material": "amorphous CaTiO₃ on GaN", "family": "amorphous insulators on GaN and silicon carbide", "design": {"channel": "GaN", "host": "Ca", "guest": "Ti", "share": 0.5, "nitrogen": 0}, "what": "one cell of amorphous CaTiO₃", "formula": "Ca21Ti21O63", "method": "Quenched from the melt with the learned potential PET-MAD, which also gave the vibrations, and relaxed with its cell in r²SCAN (our DFT code). The gap with vibrations is from one snapshot, so its difference from the gap at rest is noisy. A gap is at Γ. It passes over one filled level for every 20 anions, and up to as many empty ones that are spread over fewer than ten atoms. The optical permittivity is from r²SCAN in VASP.", "check_against_measurements": {"summary": "Barriers for holes were compared with 18 photoemission values from three groups, mostly of simple oxides on GaN. A change of insulator within one group's values was 0.63 eV off, against 1.03 eV for predicting no change, but among the metal oxides alone it was hardly better than predicting no change. Barriers for electrons failed the same check (1.6 eV off, no better than no change), and oxynitrides, the interface's own dipole and the other properties are unchecked.", "properties": {"barrier for holes": {"bar": "missed, with an error in a change of 0.63 eV, where 0.5 was allowed and predicting no change gives 1.03", "least_change_taken_as_resolved": "0.65 eV"}}, "failed": {"barrier for electrons": "an error in a change of 1.63 eV, against a bar of 0.50 and 1.60 for predicting no change"}}, "known_limit": "Against 12 measured cases on GaN and SiC, ten of this method's conduction edges were within about 0.8 eV, as often high as low. MgO's was about 3 eV too low, and that of an oxide of Al and Ti 1.5 eV too high. So a change in the barrier for electrons between insulators was no better than predicting none.", "caveats": ["By our own rule, a cell is partly crystallised if its cations' strongest Bragg peak is over half a perfect crystal's. Glassy ones have 0.15 to 0.4 of it, and some lie between.", "The hybrid's gaps of these glasses can miss those of real films by about 2 eV either way. Silica's is 9.9 eV against a measured 8.9 (Afanas'ev and Stesmans, 2000), and MgO's barriers on GaN are 2.3 eV for holes and 0.1 for electrons, against a measured 1.2 and 2.8 (Supardan and colleagues, 2019)."], "quench_ps": 15.3, "partly_crystallised": false, "density_g_cm3": 3.251, "optical_permittivity_zz": 3.814, "gap_ev": {"r2scan": 3.526, "hse06": 4.77, "dielectric_dependent_pbe0": 5.663, "dielectric_dependent_pbe0_with_vibrations": 5.467}, "cations": {"Ca": {"anions_around": 6.0, "median_bond_angstrom": 2.375}, "Ti": {"anions_around": 5.095, "median_bond_angstrom": 1.903}}, "largest_force_left_ev_angstrom": 0.035, "structure_from_learned_potential": {"lattice_angstrom": [[11.379, 0.0, 0.0], [0.0, 11.379, 0.0], [0.0, 0.0, 11.379]], "sites_fractional": [["O", 0.3227, 0.1478, 0.4045], ["Ca", 0.4087, 0.3934, 0.9918], ["Ti", 0.4608, 0.0296, 0.3301], ["Ti", 0.3667, 0.2885, 0.2939], ["Ca", 0.8915, 0.8585, 0.5384], ["Ca", 0.8313, 0.2856, 0.7631], ["O", 0.6482, 0.142, 0.0787], ["O", 0.4304, 0.3133, 0.5863], ["O", 0.2306, 0.7712, 0.007], ["O", 0.0361, 0.5009, 0.2822], ["O", 0.0778, 0.4545, 0.0234], ["O", 0.2928, 0.356, 0.1636], ["Ti", 0.1589, 0.1909, 0.7396], ["Ti", 0.9489, 0.4993, 0.8989], ["O", 0.2224, 0.8612, 0.4896], ["Ti", 0.1312, 0.4205, 0.1698], ["Ca", 0.3887, 0.5092, 0.5155], ["Ti", 0.8733, 0.7558, 0.1425], ["Ca", 0.418, 0.5566, 0.225], ["Ca", 0.1064, 0.8418, 0.87], ["O", 0.1783, 0.6463, 0.405], ["O", 0.631, 0.6407, 0.856], ["O", 0.0818, 0.6262, 0.8738], ["O", 0.4908, 0.8312, 0.7069], ["O", 0.7585, 0.6636, 0.1911], ["Ca", 0.6127, 0.6645, 0.057], ["Ti", 0.1803, 0.6162, 0.0023], ["O", 0.8696, 0.6122, 0.7917], ["O", 0.4917, 0.9615, 0.4803], ["Ti", 0.2982, 0.2525, 0.5344], ["O", 0.9613, 0.9735, 0.9616], ["O", 0.2172, 0.5731, 0.1657], ["Ti", 0.6345, 0.0583, 0.5292], ["O", 0.7946, 0.7666, 0.9825], ["O", 0.1692, 0.3141, 0.6196], ["Ti", 0.9559, 0.0374, 0.7971], ["O", 0.4222, 0.6837, 0.4081], ["Ca", 0.446, 0.2182, 0.7696], ["Ti", 0.5767, 0.9399, 0.7811], ["O", 0.1146, 0.0371, 0.161], ["O", 0.1224, 0.0666, 0.8419], ["O", 0.3515, 0.9807, 0.057], ["O", 0.5515, 0.9721, 0.2152], ["Ti", 0.3227, 0.8426, 0.1274], ["Ca", 0.8454, 0.5522, 0.3271], ["O", 0.7252, 0.5333, 0.4757], ["O", 0.8209, 0.4263, 0.9522], ["O", 0.2361, 0.8135, 0.734], ["O", 0.4839, 0.3848, 0.3336], ["Ca", 0.1301, 0.7127, 0.6063], ["Ti", 0.2885, 0.7713, 0.3804], ["O", 0.2664, 0.3667, 0.4119], ["O", 0.4278, 0.1908, 0.9732], ["O", 0.5976, 0.1407, 0.3944], ["Ti", 0.9685, 0.0299, 0.1112], ["Ca", 0.7236, 0.0572, 0.2499], ["O", 0.8871, 0.165, 0.134], ["Ca", 0.1851, 0.4563, 0.779], ["Ti", 0.9237, 0.1557, 0.5151], ["O", 0.8554, 0.9212, 0.1682], ["O", 0.5253, 0.3898, 0.829], ["O", 0.8661, 0.1311, 0.356], ["Ca", 0.5791, 0.7602, 0.5298], ["O", 0.552, 0.976, 0.9338], ["O", 0.4383, 0.7386, 0.1331], ["O", 0.2854, 0.128, 0.6581], ["O", 0.764, 0.1745, 0.5681], ["O", 0.7522, 0.719, 0.6338], ["O", 0.2379, 0.274, 0.8495], ["O", 0.5478, 0.4836, 0.0947], ["Ca", 0.3671, 0.6802, 0.7726], ["Ti", 0.087, 0.6663, 0.2627], ["Ca", 0.1628, 0.0125, 0.3553], ["Ti", 0.8116, 0.5731, 0.6053], ["O", 0.9936, 0.4005, 0.7901], ["O", 0.7238, 0.8864, 0.7922], ["O", 0.9896, 0.1662, 0.6856], ["O", 0.3429, 0.9186, 0.2957], ["O", 0.7314, 0.4426, 0.6864], ["O", 0.9491, 0.736, 0.3095], ["O", 0.561, 0.0709, 0.6855], ["O", 0.0125, 0.6847, 0.1013], ["O", 0.2489, 0.5667, 0.6372], ["Ca", 0.698, 0.3463, 0.0867], ["Ca", 0.0975, 0.4536, 0.4817], ["Ca", 0.7509, 0.986, 0.9747], ["Ti", 0.6012, 0.5058, 0.7591], ["O", 0.7201, 0.934, 0.4936], ["O", 0.1924, 0.7925, 0.2387], ["O", 0.9566, 0.5937, 0.5438], ["O", 0.0724, 0.2795, 0.2187], ["O", 0.7934, 0.3592, 0.2699], ["O", 0.0068, 0.0234, 0.4909], ["Ca", 0.232, 0.1365, 0.0167], ["Ca", 0.6587, 0.336, 0.4386], ["O", 0.302, 0.5485, 0.9235], ["O", 0.4278, 0.1592, 0.2099], ["Ca", 0.3377, 0.9402, 0.6269], ["Ti", 0.9204, 0.2607, 0.2805], ["Ti", 0.4995, 0.0827, 0.0652], ["Ti", 0.7656, 0.7276, 0.825], ["O", 0.9721, 0.2954, 0.4459], ["O", 0.5135, 0.579, 0.6523], ["O", 0.9615, 0.8965, 0.7239], ["O", 0.8196, 0.1067, 0.8368]]}, "structure_after_r2scan": {"lattice_angstrom": [[11.407, 0.11, -0.001], [0.11, 11.226, -0.215], [-0.001, -0.215, 11.391]], "sites_fractional": [["O", 0.3196, 0.1476, 0.4005], ["Ca", 0.4104, 0.3937, 0.9904], ["Ti", 0.4637, 0.0306, 0.329], ["Ti", 0.3636, 0.29, 0.2954], ["Ca", 0.8924, 0.8473, 0.5272], ["Ca", 0.831, 0.2842, 0.7599], ["O", 0.646, 0.143, 0.0793], ["O", 0.4257, 0.312, 0.5871], ["O", 0.2234, 0.7728, 0.0142], ["O", 0.0328, 0.505, 0.2831], ["O", 0.0756, 0.453, 0.0262], ["O", 0.2941, 0.355, 0.1628], ["Ti", 0.1547, 0.2006, 0.7404], ["Ti", 0.9514, 0.4927, 0.9012], ["O", 0.2298, 0.8673, 0.4943], ["Ti", 0.1312, 0.4222, 0.1711], ["Ca", 0.3839, 0.5087, 0.514], ["Ti", 0.8703, 0.7588, 0.1429], ["Ca", 0.4205, 0.5553, 0.2262], ["Ca", 0.1072, 0.8435, 0.8751], ["O", 0.1759, 0.6517, 0.4076], ["O", 0.6304, 0.6365, 0.8559], ["O", 0.0774, 0.6237, 0.879], ["O", 0.4968, 0.827, 0.7051], ["O", 0.7568, 0.6669, 0.1916], ["Ca", 0.6124, 0.6628, 0.0579], ["Ti", 0.1772, 0.6168, 0.0077], ["O", 0.867, 0.5977, 0.787], ["O", 0.4911, 0.964, 0.4805], ["Ti", 0.2939, 0.2516, 0.5343], ["O", 0.963, 0.9745, 0.958], ["O", 0.2153, 0.5745, 0.1698], ["Ti", 0.6314, 0.051, 0.5292], ["O", 0.7981, 0.7604, 0.984], ["O", 0.1654, 0.3196, 0.6191], ["Ti", 0.9607, 0.0376, 0.7908], ["O", 0.4219, 0.6797, 0.4075], ["Ca", 0.441, 0.2179, 0.768], ["Ti", 0.5839, 0.9362, 0.7801], ["O", 0.1166, 0.0361, 0.157], ["O", 0.1197, 0.078, 0.8439], ["O", 0.3522, 0.9801, 0.0578], ["O", 0.5561, 0.9699, 0.2147], ["Ti", 0.3207, 0.8452, 0.1314], ["Ca", 0.841, 0.5575, 0.3272], ["O", 0.7155, 0.5499, 0.4728], ["O", 0.821, 0.4215, 0.9469], ["O", 0.2424, 0.8207, 0.7419], ["O", 0.48, 0.3871, 0.3393], ["Ca", 0.1324, 0.7297, 0.6092], ["Ti", 0.2896, 0.7727, 0.3815], ["O", 0.262, 0.3683, 0.4134], ["O", 0.4263, 0.1884, 0.9718], ["O", 0.5976, 0.1394, 0.3969], ["Ti", 0.9694, 0.0334, 0.1093], ["Ca", 0.723, 0.0665, 0.2479], ["O", 0.8868, 0.1718, 0.1265], ["Ca", 0.1869, 0.4641, 0.7766], ["Ti", 0.9235, 0.1503, 0.5101], ["O", 0.8544, 0.927, 0.163], ["O", 0.5297, 0.3862, 0.828], ["O", 0.881, 0.1253, 0.3442], ["Ca", 0.5836, 0.746, 0.527], ["O", 0.5543, 0.9709, 0.9332], ["O", 0.4344, 0.7351, 0.1321], ["O", 0.28, 0.1302, 0.6562], ["O", 0.7676, 0.1672, 0.5615], ["O", 0.7487, 0.7167, 0.6434], ["O", 0.2432, 0.2812, 0.848], ["O", 0.5515, 0.4809, 0.0955], ["Ca", 0.3707, 0.6826, 0.7774], ["Ti", 0.0827, 0.6729, 0.2688], ["Ca", 0.1597, 0.0083, 0.352], ["Ti", 0.8093, 0.572, 0.6038], ["O", 0.0025, 0.3871, 0.7958], ["O", 0.7315, 0.8829, 0.797], ["O", 0.9899, 0.1627, 0.6789], ["O", 0.346, 0.9162, 0.2961], ["O", 0.7275, 0.4326, 0.6686], ["O", 0.9446, 0.7448, 0.3173], ["O", 0.5641, 0.0687, 0.6882], ["O", 0.0113, 0.6862, 0.1075], ["O", 0.2462, 0.5746, 0.6375], ["Ca", 0.7057, 0.3431, 0.087], ["Ca", 0.0949, 0.459, 0.4824], ["Ca", 0.756, 0.9915, 0.9724], ["Ti", 0.6021, 0.4997, 0.7547], ["O", 0.7164, 0.9212, 0.4965], ["O", 0.187, 0.7999, 0.2461], ["O", 0.9502, 0.6009, 0.5388], ["O", 0.0752, 0.2801, 0.218], ["O", 0.7917, 0.359, 0.2765], ["O", 0.0027, 0.0113, 0.4863], ["Ca", 0.231, 0.1416, 0.018], ["Ca", 0.6557, 0.3414, 0.4454], ["O", 0.3008, 0.5505, 0.9253], ["O", 0.429, 0.1574, 0.2109], ["Ca", 0.3441, 0.9418, 0.6327], ["Ti", 0.9252, 0.2646, 0.2836], ["Ti", 0.4983, 0.0814, 0.0629], ["Ti", 0.7659, 0.7199, 0.8268], ["O", 0.9699, 0.297, 0.448], ["O", 0.5105, 0.5725, 0.6529], ["O", 0.9739, 0.8923, 0.7157], ["O", 0.8225, 0.107, 0.8324]]}, "run_times": ["r²SCAN and HSE06 on the channel's crystal in our DFT code (4 atoms): 11 s on 16 vCPUs (Intel Xeon).", "melt, quench and vibrations of the glass with PET-MAD, 6 runs (105 atoms): 1,193 to 3,010 s each on 4 vCPUs (AMD EPYC, Intel Xeon).", "r²SCAN relaxation of the glass in our DFT code, 6 runs (105 atoms): 126 to 550 s each on 16 vCPUs (AMD EPYC, Intel Xeon).", "levels of the glass in our DFT code, once with HSE06 and twice with dielectric-dependent PBE0, 6 runs (105 atoms): 254 to 736 s each on 16 vCPUs (AMD EPYC, Intel Xeon).", "melt and quench of the insulator on the channel with PET-MAD, 10 runs (287 atoms): 1,494 to 7,200 s each on 16 vCPUs (AMD EPYC).", "r²SCAN relaxation of the stack in our DFT code, 10 runs (377 atoms): 520 to 1,186 s each on 16 vCPUs (AMD EPYC, Intel Xeon)."]}